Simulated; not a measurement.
{"formula": "NiIrSn2", "space_group": "P-3m1", "property": "Mössbauer parameters", "of": {"nucleus": "119Sn"}, "method": {"name": "r²SCAN", "program": "dft", "known_error": "In our tests its isomer shifts missed 27 measured ones by 0.12 mm/s on average, and its splittings were typically a quarter off, and too large for tin(II)."}, "notes": ["The parameters are for atoms at rest. Velocities are for the γ ray of 23.87 keV. The splitting has the sign of eQVzz, for the excited level's tabulated quadrupole moment Q of −132 mb (Stone, IAEA, INDC(NDS)-0833, 2021).", "The isomer shift is against CaSnO₃ or SnO₂, from the density at the nucleus by a straight line that is fitted to the measured shifts of 27 sites. How well it ranks similar crystals hasn't been tested.", "Spin–orbit coupling is left out, which can move the gradients at and beside Ir and Sn. In our tests it moved some heavy elements' by next to nothing, and Bi's in Bi₂Se₃ by over half."], "caution": "The crystal's structure or ground state is in some doubt; see the notes after the results.", "structure": {"cell": {"a": 3.993, "c": 5.304}, "sites": [["Ni", "1a", 0, 0, 0], ["Ir", "1b", 0, 0, 0.5], ["Sn", "2d", "1/3", "2/3", 0.2414]], "relaxed_in": "r²SCAN", "starting_structure": "a calculated one, made by putting other elements into a structure from the Materials Project or the Crystallography Open Database and relaxing it with the learned potential PET-OMat"}, "values": {"sites": {"Sn": {"isomer_shift_mm_per_s": 1.74, "quadrupole_splitting_mm_per_s": -0.67, "Vzz_1e21_V_per_m2": 8.06, "asymmetry": 0, "Vzz_axis": "along c"}}}, "ground_state": {"method": "r²SCAN", "program": "dft", "energy_above_hull_meV_per_atom": 15, "magnetic_order": "none"}, "notes_on_the_results": {"notes": ["By Löwdin's projections, Sn's valence shell holds 1.48 s and 2.63 p electrons, of which the p orbital along the axis of Vzz holds 0.83 electrons, and the two across it 0.90 each on average. These counts move charge from anions to cations, so they compare only between sites with like neighbours, and to about 0.03 electron. In our tests an imbalance of under 0.2 electron followed the gradient poorly. In a few test crystals an s electron was worth about +3.6 mm/s of shift, and a p electron −0.4.", "The remaining notes are on the crystal's structure and ground state.", "The crystal lies 15 meV per atom above another structure of this formula, one built by analogy with a form of NiIrGe₂, in space group Pnnm."]}, "run_times": {"this_property": ["r²SCAN single point with electric field gradients, 2 runs (4 atoms): 11 s (6,174 k-points) and 27 s (16,128 k-points) on 16 vCPUs (AMD EPYC).", "r²SCAN single point (4 atoms, 3,757 k-points): 41 s on 4 vCPUs (AMD EPYC).", "Together these used 13 vCPU-minutes."]}}